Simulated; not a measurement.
{"formula": "RbTl2ZnBr5", "space_group": "I4/mcm", "property": "Bader charges", "method": {"name": "r²SCAN+rVV10, with Bader's analysis of the density", "program": "our DFT code", "known_error": "In our tests on over 100 crystals, our DFT code's and VASP's mean charges of an element differed by 0.01 e in the median, and by about 0.3 e at most, in perchlorates, where our DFT code's match a calculation with all the electrons."}, "notes": ["Sites are numbered by element in the order of the structure's list, and are given only where an element's atoms differ by 0.05 e or more.", "A Bader charge is not an oxidation state: in a salt it's usually smaller, and in an alloy it also counts how the atoms share the space.", "Our own script averages the atoms' charges, and gives any maximum of the density on a bond between two like atoms of a non-metal or metalloid to those atoms.", "The values leave out spin–orbit coupling.", "The remaining notes are on the crystal's structure and ground state.", "Without spin–orbit coupling, the gap in r²SCAN+rVV10 of a halide of Tl or Pb is typically about 10% too narrow.", "With spin–orbit coupling a gap in r²SCAN+rVV10 is usually too narrow, so it needn't be nearer the real one than the gap without."], "values": {"mean_charges_e": {"Rb": 0.86, "Tl": 0.69, "Zn": 1.01, "Br": -0.65}, "charges_of_unlike_sites_e": {"Br1": -0.71, "Br2": -0.64}, "mean_basin_volumes_Å3": {"Rb": 28.3, "Tl": 29.8, "Zn": 13.4, "Br": 36.5}}, "structure": {"cell": {"a": 8.674, "c": 15.08}, "sites": [["Rb", "4a", 0, 0, 0.25], ["Tl", "8h", 0.1533, 0.6533, 0], ["Zn", "4b", 0, 0.5, 0.25], ["Br", "4c", 0, 0, 0], ["Br", "16l", 0.1543, 0.6543, 0.3482]], "relaxed_in": "r²SCAN+rVV10", "starting_structure": "a calculated one from the Alexandria database"}, "ground_state": {"method": "r²SCAN+rVV10", "program": "our DFT code", "energy_above_hull_meV_per_atom": 0, "magnetic_order": "none"}, "run_times": {"this_property": ["Our DFT code, r²SCAN+rVV10 single point with Bader charges (18 atoms, 75 k-points): 25 s on 4 vCPUs (AMD EPYC)."]}}